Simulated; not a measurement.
{"material": "amorphous Mo₅₂Zr₄₈", "family": "amorphous metals", "design": {"base": "Mo", "second": "Zr", "second_percent": 48, "third": null, "third_percent": 0, "fourth": null, "fourth_percent": 0}, "nominal_atomic_percent": {"Mo": 52.0, "Zr": 48.0}, "method": "The learned potential PET-MAD-S 1.6 cooled 6 melts of about 100 atoms (starting temperature 1800 to 2200 K) at 15 to 17 K/ps, with its pressure corrected to DFT's, to 45% of their starting temperature, and then to 300 K in a few ps. r²SCAN then relaxed each glass's atoms and volume at 0 K. So fast a quench leaves more disorder than a real glass has, and the composition may really crystallise or unmix. VASP then calculated the cells in r²SCAN at one k-point, without spin. A cell counts as relaxed if no force is over 0.15 eV/Å. For the moduli, our DFT code relaxed the atoms of each cell further, to a tolerance of 0.01 eV/Å, in r²SCAN at one k-point, at VASP's volume and with spin treated as in VASP. In the cells that gave moduli, atoms moved by up to 0.41 Å, so some of the moduli are of a slightly different structure from the other values'. Our DFT code then relaxed the atoms again under each of six strains, at ±1%. A cell gives no moduli if an atom then moves by over 0.15 Å. The cells that stay elastic may be stiffer than the others. One k-point is coarse for a metal, so a finer mesh could move the moduli either way. The moduli are Voigt's averages, an upper bound. Neighbours are counted within the mean of their solid-angle shells, and their means are over the atoms. The mean bond length averages each kind of bond's median. The formation energy is from the elements' crystals and molecules, whose runs had their own cutoff and k-meshes, with no correction.", "check_against_measurements": {"summary": "Against measurements on amorphous metals, this method's mean error, and its root-mean-square error in a change, were: density 3% high and 9% (31 cases); Young's modulus 9% low and 17% (58 cases, and 2 with no value). Over amorphous materials of all sorts, they were 1% high and 2% for 50 bond lengths, and 1% high and 13% for 53 coordination numbers. No formation energy or thermal conductivity was compared. Magnetisations were compared almost only for alloys rich in Fe, Co and Ni. The spins start parallel, so a dilute alloy can keep a moment here and really be no ferromagnet, as Co₄₅Y₅₅ did, with 0.12 T. Moduli for which DFT relaxed the atoms under strain, as here, weren't compared with measurements. In those that were, a learned potential proposed how the atoms shift, which relaxes them less fully, and so gives stiffer values. So this record's method is probably further below measured moduli, on average, than that comparison shows.", "properties": {"density": {"bar": "missed, with an error in a change of 9%, against a bar of 5.5% and 80% for predicting no change", "least_change_taken_as_resolved": "10%"}, "Young's modulus": {"bar": "unchecked", "least_change_taken_as_resolved": "22%"}}}, "density_g_per_cm3": {"mean": 8.048, "standard_error": 0.01, "cells": 6}, "youngs_modulus_gpa": {"mean": 74.233, "standard_error": 2.403, "cells": 5}, "mean_coordination": {"mean": 12.683, "standard_error": 0.045, "cells": 6}, "mean_bond_length_angstrom": {"mean": 3.048, "standard_error": 0.003, "cells": 6}, "formation_energy_ev_per_atom": {"mean": 0.163, "standard_error": 0.006, "cells": 6}, "reuss_lower_bound_on_youngs_modulus_gpa": 69.333, "neighbours": {"Mo": {"Mo": {"number": 5.583, "median_distance_angstrom": 2.8}, "Zr": {"number": 6.394, "median_distance_angstrom": 3.069}}, "Zr": {"Mo": {"number": 6.927, "median_distance_angstrom": 3.069}, "Zr": {"number": 6.521, "median_distance_angstrom": 3.234}}}, "notes_on_the_results": {"remarks": ["Cell 5 gave no elastic constants. An atom moved by over 0.15 Å under a strain of 1%, which doesn't count as elastic."]}, "run_times": ["tight r²SCAN relaxation in our DFT code, 6 runs (100 atoms): 39 to 112 s each on 16 vCPUs (AMD EPYC, Intel Xeon).", "r²SCAN relaxations in our DFT code at a strain of each sign, 31 runs (100 atoms): 70 to 248 s each on 16 vCPUs (AMD EPYC, Intel Xeon)."]}